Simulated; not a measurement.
{"formula": "NaLi2GaSb2", "space_group": "Pmc2_1", "property": "relaxed structure and formation energy", "method": {"name": "r²SCAN", "program": "dft", "known_error": "On compounds other than oxides and halides in our tests, it missed measured formation enthalpies by 0.06 eV per atom and volumes by 1.6% on average. Its competing phases and elements may have used any of our builds. Put on one zero, their energies agreed within 0.13 meV per atom in nine of ten, but about one magnetic run in fifty ended in another state."}, "notes": ["A learned potential took the relaxation's first steps, and DFT finished it. No distortion of lower symmetry was looked for, except any that an order of spins or orbitals brings, so the crystal may be unstable against one.", "The hull is built from a list of measured and predicted phases of these elements, in the same method. Most of those were relaxed by a learned potential and then loosely by DFT, which in a few left the potential's cell as it was.", "A label such as Li1 counts that element's sites, in the structure's order.", "The formation energy is relative to bcc Na, bcc Li, α-Ga and rhombohedral Sb.", "Our list of phases has no other structure of this formula, so none was compared.", "With spin–orbit coupling a gap in r²SCAN is usually too narrow, so it needn't be nearer the real one than the gap without."], "caution": "Some of these results are doubtful; see the notes after them.", "structure": {"cell": {"a": 4.417, "b": 8.173, "c": 7.579}, "sites": [["Na", "2a", 0, 0.0707, 0], ["Li", "2a", 0, 0.3164, 0.369], ["Li", "2b", 0.5, 0.4169, 0.0508], ["Ga", "2b", 0.5, 0.1767, 0.6507], ["Sb", "2a", 0, 0.3595, 0.741], ["Sb", "2b", 0.5, 0.1344, 0.2877]], "relaxed_in": "r²SCAN", "before_relaxation": {"source": "a calculated one from the Alexandria database", "space_group": "Pmc2_1", "cell": {"a": 4.469, "b": 8.203, "c": 7.62}, "sites": [["Na", "2a", 0, 0.0727, 0], ["Li", "2a", 0, 0.3144, 0.3719], ["Li", "2b", 0.5, 0.4193, 0.0491], ["Ga", "2b", 0.5, 0.1793, 0.6529], ["Sb", "2a", 0, 0.3646, 0.7424], ["Sb", "2b", 0.5, 0.1359, 0.2875]]}}, "values": {"formation_energy_eV_per_atom": -0.518, "energy_above_hull_meV_per_atom": 52, "cohesive_energy_eV_per_atom": 2.54, "band_gap_eV": 0.19, "gap_is_direct": true, "least_direct_gap_eV": 0.19, "density_g_per_cm3": 4.25, "volume_Å3_per_atom": 22.8, "magnetic_order": "none", "formation_energy_with_spin_orbit_eV_per_atom": -0.518, "band_gap_with_spin_orbit_eV": 0.0, "states_at_fermi_level_with_spin_orbit_per_eV_per_atom": 0.01, "dimensions_of_bonding": 3, "is_polar": true, "nearest_neighbours_Å": {"Li–Sb": 2.73, "Ga–Sb": 2.75, "Na–Sb": 3.07}, "neighbours": {"Na": "5 Sb (1 at 3.07, 2 at 3.15 and 2 at 3.21 Å), 4 Ga (2 at 3.21 and 2 at 3.56 Å) and 4 Li (1 at 3.32, 1 at 3.44 and 2 at 3.61 Å)", "Li1": "4 Sb (2 at 2.73, 1 at 2.82 and 1 at 2.84 Å), 2 Ga at 3.28 Å, 2 Na at 3.32 and 3.44 Å and 4 Li (2 at 3.37 and 2 at 3.40 Å)", "Li2": "5 Sb (1 at 2.92, 2 at 3.21 and 2 at 3.26 Å), 4 Li (2 at 3.37 and 2 at 3.40 Å), 2 Ga at 3.41 and 3.61 Å and 2 Na at 3.61 Å", "Ga": "4 Sb (3 at 2.75 and 1 at 2.77 Å), 4 Na (2 at 3.21 and 2 at 3.56 Å) and 3 Li (2 at 3.28 and 1 at 3.41 Å)", "Sb1": "2 Ga at 2.75 Å, 6 Li (2 at 2.82 to 2.84 and 4 at 3.21 to 3.26 Å) and 1 Na at 3.07 Å", "Sb2": "3 Li (2 at 2.73 and 1 at 2.92 Å), 2 Ga at 2.75 and 2.77 Å and 4 Na (2 at 3.15 and 2 at 3.21 Å)"}, "shortest_distances_of_other_pairs_Å": {"Na–Na": 3.96}, "lowest_mixture_of_other_formulas": [{"formula": "Na2LiGaSb2", "space_group": "Cmce", "share_of_atoms": 0.5, "formation_energy_eV_per_atom": -0.566, "structure_is_by_analogy": true}, {"formula": "Li3Sb", "space_group": "P6_3/mmc", "share_of_atoms": 0.333, "formation_energy_eV_per_atom": -0.742, "structure_is_from": "the Materials Project"}, {"formula": "GaSb", "space_group": "F-43m", "share_of_atoms": 0.167, "formation_energy_eV_per_atom": -0.235, "structure_is_from": "the Materials Project"}], "energy_above_that_mixture_meV_per_atom": 52}, "notes_on_the_results": {"notes": ["The values with spin–orbit coupling rest on a further run, with no atom moved. All the others leave it out. The states at the Fermi level that it has with the coupling are averaged over about 0.1 eV, and the mesh of k-points doesn't resolve so few.", "With a gap as narrow as this crystal's, r²SCAN can put the wrong valley lowest, as it does in Ge.", "No moments survive from a start with parallel spins.", "The band gap is direct, at Γ.", "With spin–orbit coupling any gap is at most 0.04 eV.", "In r²SCAN, a gap as narrow as this crystal's is often half the real one, or less."]}, "run_times": {"relaxation_and_ground_state": ["The learned potential PET-MAD, first guess at the structure, which DFT may not use (12 atoms): 10 s on 4 vCPUs (Intel Xeon).", "r²SCAN single point, 5 runs (12 atoms): from 12 s (54 k-points, light settings) to 25 s (144 k-points) on 4 vCPUs (Intel Xeon), summing to 1.7 min.", "r²SCAN relaxation (12 atoms, 72 k-points, 5 steps): 17 s on 16 vCPUs (Intel Xeon).", "r²SCAN single point with band energies (12 atoms, 90 k-points, bands at 120 k-points): 20 s on 16 vCPUs (Intel Xeon).", "r²SCAN single point with band energies (12 atoms, 90 k-points, bands at 18 k-points): 23 s on 4 vCPUs (Intel Xeon).", "r²SCAN+SOC single point with band energies (12 atoms, 54 k-points, bands at 14 k-points): 27 s on 16 vCPUs (Intel Xeon).", "r²SCAN+SOC single point with density of states (12 atoms, 72 k-points, 576-point k-mesh for the density of states): 2.6 min on 16 vCPUs (Intel Xeon).", "Together these used 68 vCPU-minutes."]}}